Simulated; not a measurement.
{"formula": "NbVWRu", "space_group": "F-43m", "property": "optical response and colour of a metal", "method": {"name": "r²SCAN", "program": "dft", "known_error": "In our tests on 21 metals, its reflectance near 633 nm missed the measured one by 4 percentage points in the median, but by 19 to 28 in copper, TiN and AuAl₂, and in an earlier test by 38 in VN."}, "notes": ["The spectrum is that of independent particles, without local fields or spin–orbit coupling. The free electrons' damping isn't calculated, but taken as 0.1 eV. The transitions between bands are smeared by 0.1 eV, and their lifetimes, which would smooth peaks and dips, are left out.", "A reflectance is a flat surface's at normal incidence, and the colour is that of its mirror reflection in daylight. They and ε are means over polarisations. The film is free-standing and has that mean ε, and the sunlight is AM1.5G. The sphere is far smaller than the wavelength, and a value for a range is a mean over photon energy.", "The lowest plasmon is taken as the first energy at which ε₁ rises through zero with an ε₂ under 2, or under 5 if that zero is sharp. The strongest peak of energy loss can lie far higher. Over 8 eV ε₁ often grazes zero, so the plasmon can be many eV wide, and another zero could have counted. Its energy hasn't been tested against measurement."], "values": {"unscreened_plasma_energy_of_free_electrons_eV": 3.24, "lowest_plasmon_eV": 10.79, "interband_onset_eV": null, "reflectance_percent": {"450 nm": 63, "550 nm": 60, "633 nm": 63, "650 nm": 65}, "permittivity_at_633_nm": {"ε1": -4.6, "ε2": 32}, "interband_ε2": {"0.5 eV": 85, "0.75 eV": 82, "1 eV": 139, "1.25 eV": 75, "1.5 eV": 44, "2 eV": 31, "3 eV": 25, "5 eV": 16}, "plasmonic_quality_−ε1/ε2_at_633_nm": 0.14, "colour_CIELAB": {"L*": 83, "a*": 1, "b*": -1, "C*": 2}, "sunlight_absorbed_by_an_opaque_piece_percent": 32, "daylight_through_a_10_nm_film_percent": 13, "absorption_of_a_small_sphere_in_water_um2_per_um3": {"400 to 700 nm": 8.8, "700 to 1350 nm": 2.4}, "mean_interband_ε2_from_800_to_2500_nm": 86}, "structure": {"cell": {"a": 6.227}, "sites": [["Nb", "4a", 0, 0, 0], ["V", "4b", 0.5, 0.5, 0.5], ["W", "4c", 0.25, 0.25, 0.25], ["Ru", "4d", 0.75, 0.75, 0.75]], "relaxed_in": "r²SCAN", "starting_structure": "a calculated one from the Alexandria database"}, "ground_state": {"method": "r²SCAN", "program": "dft", "energy_above_hull_meV_per_atom": 74, "magnetic_order": "none"}, "notes_on_the_results": {"notes": ["The mean ε₁ first rises through zero at 0.32 eV, but with an ε₂ of 124 that is too damped to count as a plasmon. The lowest zero that is sharp, or has little loss, is the plasmon at 10.79 eV.", "Up to 8 eV, the mean ε₂ of the transitions between bands has a local peak of 139 at 1.0 eV. It is already over 1 at 0.3 eV, the lowest energy that is looked at, so no onset is given. A clear window, in which it stays under 1 just above the plasmon, is looked for only where the plasmon lies under 5 eV.", "The absorption of a small sphere of it in water has no strong, clear peak between 0.5 and 5 eV, but rises to 30 μm² per μm³ by 5 eV. The sphere's plasmon needs ε₁ near −3.5 and a small ε₂.", "The remaining notes are on the crystal's structure and ground state.", "Spin–orbit coupling takes the ground state's density of states at the Fermi level from 0.38 to 0.29 per eV per atom."]}, "run_times": {"this_property": ["r²SCAN single point with independent-particle optics (4 atoms, 1,024 k-points, 69 bands, k·p interpolation between the k-points): 47 s on 4 vCPUs (Intel Xeon)."]}}